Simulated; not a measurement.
{"formula": "TaSe2", "space_group": "P6_3mc", "property": "relaxed structure and formation energy", "method": {"name": "r²SCAN+rVV10", "program": "dft", "known_error": "On layered crystals in our tests, it missed measured formation enthalpies by 0.08 eV per atom and volumes by 1.9% on average. Its competing phases and elements may have used any of our builds. Put on one zero, their energies agreed within 0.13 meV per atom in nine of ten, but about one magnetic run in fifty ended in another state."}, "notes": ["A learned potential took the relaxation's first steps, and DFT finished it. No distortion of lower symmetry was looked for, except any that an order of spins or orbitals brings, so the crystal may be unstable against one.", "The values with spin–orbit coupling rest on a further run, with no atom moved and the spins started along c. All the others leave it out.", "The hull is built from a list of measured and predicted phases of these elements, in the same method. Most of those were relaxed by a learned potential and then loosely by DFT, which in a few left the potential's cell as it was.", "In our tests the cohesive energies of 22 transition metals missed by 0.4 eV per atom on average, and a compound carries its elements' errors in proportion.", "The states at the Fermi level are averaged over about 0.1 eV.", "A label such as Ta1 counts that element's sites, in the structure's order.", "The formation energy is relative to bcc Ta and trigonal Se.", "The magnetic orders were compared without spin–orbit coupling, which is strong on Ta, and can change which is lowest."], "caution": "Some of these results are doubtful; see the notes after them.", "values": {"formation_energy_eV_per_atom": -0.938, "energy_above_hull_meV_per_atom": 0, "cohesive_energy_eV_per_atom": 5.52, "band_gap_eV": 0.0, "states_at_fermi_level_per_eV_per_atom": 0.45, "unenhanced_sommerfeld_coefficient_mJ_per_K2_per_mol_of_atoms": 1.06, "density_g_per_cm3": 8.41, "volume_Å3_per_atom": 22.3, "magnetic_order": "ferromagnetic", "kind_of_order_is_decided_in_this_method": false, "net_moment_μB_per_formula_unit": 0.78, "formation_energy_with_spin_orbit_eV_per_atom": -0.935, "band_gap_with_spin_orbit_eV": 0.0, "states_at_fermi_level_with_spin_orbit_per_eV_per_atom": 0.61, "dimensions_of_bonding": 2, "is_polar": true, "nearest_neighbours_Å": {"Ta–Se": 2.6}, "neighbours": {"Ta1": "6 Se at 2.60 Å and 6 Ta at 3.46 Å [TaSe₆ trigonal prism]", "Ta2": "6 Se at 2.60 Å and 6 Ta at 3.46 Å [TaSe₆ trigonal prism]", "Se1": "3 Ta at 2.60 Å", "Se2": "3 Ta at 2.60 Å", "Se3": "3 Ta at 2.60 Å", "Se4": "3 Ta at 2.60 Å"}, "lowest_mixture_of_other_formulas": [{"formula": "Ta7Se12", "space_group": "C2/m", "share_of_atoms": 0.704, "formation_energy_eV_per_atom": -0.915, "structure_is_by_analogy": true}, {"formula": "TaSe3", "space_group": "P2_1/m", "share_of_atoms": 0.296, "formation_energy_eV_per_atom": -0.762, "structure_is_from": "the Materials Project"}], "energy_above_that_mixture_meV_per_atom": -68}, "measured": ["Measured on TaSe2 (P63/mmc): Sommerfeld coefficient 1.5 mJ/(K² mol of atoms) (with the Fermi surface partly gapped by charge-density waves, from the heat capacity).", "Measured on TaSe2 (2H, P63/mmc): band gap 0 eV (a metal, no gap).", "Measured on TaSe2 (P63/mmc): band gap 0 eV (a metal, no gap).", "Measured on TaSe2 (2H, P63/mmc): density 8.66 g/cm³.", "Measured: volume 21.75 Å³/atom (diffraction)."], "structure": {"cell": {"a": 3.455, "c": 25.884}, "sites": [["Ta", "2b", "1/3", "2/3", 0], ["Ta", "2b", "1/3", "2/3", 0.2492], ["Se", "2a", 0, 0, 0.0642], ["Se", "2a", 0, 0, 0.4356], ["Se", "2b", "1/3", "2/3", 0.685], ["Se", "2b", "1/3", "2/3", 0.8136]], "relaxed_in": "r²SCAN+rVV10", "before_relaxation": {"source": "a calculated one from the Materials Project", "space_group": "P6_3mc", "cell": {"a": 3.477, "c": 26.917}, "sites": [["Ta", "2b", "1/3", "2/3", 0], ["Ta", "2b", "1/3", "2/3", 0.2512], ["Se", "2a", 0, 0, 0.0617], ["Se", "2a", 0, 0, 0.4381], ["Se", "2b", "1/3", "2/3", 0.6894], ["Se", "2b", "1/3", "2/3", 0.8131]]}}, "notes_on_the_results": {"notes": ["Through its 6 Se, each Ta shares edges with 6 Ta.", "The strongest bonds, judged by their lengths, form layers, and the shortest contact between those is Se–Se at 3.71 Å.", "Another structure of this formula, a measured one (COD 2310532) in space group P6_3/mmc, is level with the crystal, and has nearly the same volume.", "The magnetic order is undecided, since the lowest states are too close to rank with confidence. DFT often gives a metal weak moments that the real one lacks, so this one's may not be real.", "Spin–orbit coupling's change in the states at the Fermi level is so large that it may come from a sharp peak in the density of states, and is then unreliable.", "Spin–orbit coupling takes its largest spin moment from 0.41 to 0.27 μB."]}, "run_times": {"relaxation_and_ground_state": ["r²SCAN+rVV10 single point, 2 runs (12 atoms): 19 s (49 k-points, spin-polarised) and 28 s (288 k-points, light settings) on 4 vCPUs.", "r²SCAN+rVV10 single point, 9 runs (spin-polarised, light settings): from 17 s (12 atoms, 288 k-points) to 64 s (24 atoms, 144 k-points) on 16 vCPUs, summing to 5.2 min.", "r²SCAN+rVV10 relaxation, 5 runs (12 atoms, spin-polarised): from 30 s (392 k-points, 3 steps) to 57 s (242 k-points, 7 steps) on 16 vCPUs, summing to 3.5 min.", "r²SCAN+rVV10 single point with band energies, 3 runs (12 atoms, 392 k-points, spin-polarised): from 26 s (bands at 10 k-points) to 47 s (bands at 104 k-points) on 16 vCPUs (AMD EPYC), summing to 1.8 min.", "r²SCAN+rVV10 single point with density of states (12 atoms, 162 k-points, 1,296-point k-mesh for the density of states, spin-polarised): 37 s on 16 vCPUs (Intel Xeon).", "r²SCAN+rVV10+SOC single point with density of states (12 atoms, 162 k-points, 1,296-point k-mesh for the density of states): 3.9 min on 16 vCPUs (AMD EPYC).", "Together these used 4.1 vCPU-hours."]}}